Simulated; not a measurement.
{"material": "TiIr₃ on SiGe(001)", "family": "metallic compounds on silicon and germanium", "design": {"semiconductor": "SiGe", "face": "(001)", "contact": "TiIr3"}, "name": "TiIr₃ on SiGe(001)", "semiconductor": "SiGe", "semiconductor_face": "(001)", "contact": "TiIr3", "contact_structure": "relaxed from COD 1523588", "contact_space_group": "Pm-3m", "spin": "none, so any magnetic order is left out", "terminating_element": null, "segregated_element": null, "method": "Periodic cells of alternating semiconductor and contact, each with two interfaces and its own orientation of the contact, which takes the strain. The learned potential PET-MAD chose each cell's endings and arrangement. Our DFT code then relaxed all but the semiconductor's middle in r²SCAN (PAW, 480 eV). A barrier joins r²SCAN's Fermi level to the bulk's HSE06 band edges through the electrostatic potential in that middle, with spin–orbit coupling in the valence edge. It and the interface energy are means of the cell's two interfaces. The interface energy is against the bulk semiconductor and the strained contact, whose strain energy is the learned potential's, at the chemical potentials given, which are in the middle of any range that is left free, and against the pure element for any added atoms. That with no reservoir has each cell at the potentials that favour it least, of those that the two crystals allow. A relaxation has settled once its forces are under 0.12 eV/Å and the next step promises under 0.03 eV, or once they are under 0.35 eV/Å and two steps have gained under 0.03 eV.", "check_against_measurements": {"summary": "This method failed its comparison with measurements on such contacts. Against published barriers of 12 compound contacts on Si and Ge, half of them sputtered nitrides and most with one reading, it was 0.30 eV off (root mean square). The difference between two contacts was 0.36 eV off, which is worse than the 0.26 eV of predicting none, and had the right sign in only 7 of 18 pairs that differ by 0.2 eV or more. Three of the nitrides, including the worst miss, had an amorphous layer at the interface, which the calculation lacks, but it fails without them too. SiGe and interface energies are unchecked. So these values are this method's, and aren't known to be a real contact's.", "properties": {}}, "notes": ["every interface is clean and at 0 K; the search lets the outer 3 to 4 Å of each crystal mix, which for a reactive metal can take up most or all of the contact, as that may be only 11 Å thick", "the search is short and can miss the lowest arrangement, and the barriers have no image lowering or band bending", "the k-mesh is shifted to leave out the zone's centre, so states at a band's very edge aren't sampled; a negative barrier means that the Fermi level lies in the band, and its size is rough", "VASP supplied the band edges' small steps from the k-mesh to the true extrema, and the spin–orbit shift", "SiGe is an ordered crystal, which stands for the alloy with equal parts"], "caution": "Some of these results are doubtful; see the notes after them.", "electron_barrier_eV": 0.78, "hole_barrier_eV": 0.26, "hse06_band_gap_eV": 1.03, "interface_energy_J_per_m2": 0.26, "interface_energy_with_no_reservoir_J_per_m2": 0.58, "values_are": "means over the cells", "cells_without_a_result": 0, "barrier_standard_error_eV": 0.1, "barrier_standard_error_is": "from these cells' scatter", "chemical_potentials_against_the_elements_eV": {"Si": 0.01, "Ge": 0.01, "Ti": -1.59, "Ir": -0.52}, "cells": [{"contact_face": "(100)", "contact_strains_percent": [1.8, 1.8], "area_angstrom2": 61.5, "formula": "Ge32Ir40Si37Ti16", "electron_barrier_eV": 0.59, "hole_barrier_eV": 0.45, "interface_energy_J_per_m2": 0.16, "k_mesh": [4, 4, 1], "largest_force_eV_per_angstrom": 0.1, "relaxation_settled": true, "thickest_mixed_layer_angstrom": 0.5, "contact_atoms": 56, "contact_atoms_over_3.6_angstrom_from_the_semiconductors": 29, "structure_from_the_learned_potential": {"lattice_angstrom": [[7.841, 0.0, 0.0], [0.0, 7.841, 0.0], [-1.779, 1.955, 36.867]], "species": ["Ir", "Ir", "Ir", "Ir", "Ir", "Ir", "Ir", "Ir", "Ti", "Ti", "Ti", "Ti", "Ir", "Ir", "Ir", "Ir", "Si", "Si", "Si", "Si", "Ge", "Ir", "Ge", "Ge", "Ge", "Si", "Si", "Si", "Si", "Ge", "Ge", "Ge", "Ge", "Si", "Si", "Si", "Si", "Ge", "Ge", "Ge", "Ge", "Si", "Si", "Si", "Si", "Ge", "Ge", "Ge", "Ge", "Si", "Si", "Si", "Si", "Ge", "Ge", "Ge", "Ge", "Si", "Si", "Si", "Si", "Ge", "Ge", "Ge", "Ge", "Si", "Si", "Si", "Si", "Ge", "Ge", "Ge", "Ge", "Si", "Si", "Si", "Si", "Ge", "Ge", "Ge", "Ge", "Si", "Si", "Si", "Si", "Ir", "Ir", "Ir", "Ti", "Ti", "Ti", "Ti", "Si", "Ir", "Ir", "Ir", "Ir", "Ir", "Ir", "Ir", "Ir", "Ti", "Ti", "Ti", "Ti", "Ir", "Ir", "Ir", "Ir", "Ir", "Ir", "Ir", "Ir", "Ir", "Ir", "Ir", "Ir", "Ti", "Ti", "Ti", "Ti", "Ir", "Ir", "Ir", "Ir"], "cartesian_positions_angstrom": [[5.659, 5.887, -15.314], [7.667, 3.896, -15.29], [7.668, 0.034, -15.287], [1.814, 5.887, -15.277], [5.698, 1.966, -15.253], [3.717, 3.929, -15.253], [3.717, 7.84, -15.25], [1.779, 1.967, -15.227], [7.604, 5.885, -13.706], [7.693, 1.966, -13.545], [3.717, 1.964, -13.528], [3.825, 5.884, -13.49], [5.672, 3.909, -13.345], [5.674, 0.021, -13.344], [1.759, 7.752, -13.202], [1.759, 4.019, -13.203], [7.533, 3.846, -11.802], [7.534, 0.086, -11.801], [3.805, 0.029, -11.779], [3.803, 3.896, -11.78], [1.267, 5.884, -11.419], [6.457, 5.887, -11.35], [4.089, 5.883, -10.328], [3.872, 1.962, -10.332], [7.747, 1.966, -10.313], [2.078, 5.886, -9.099], [6.158, 5.883, -9.044], [1.903, 1.966, -9.02], [5.822, 1.965, -8.945], [1.937, 3.939, -7.665], [1.938, 7.832, -7.664], [5.886, 3.958, -7.622], [5.887, 7.811, -7.623], [3.911, 3.938, -6.255], [3.913, -0.015, -6.255], [-0.005, 3.926, -6.238], [-0.004, -0.004, -6.238], [3.921, 5.881, -4.852], [3.921, 1.96, -4.852], [0.0, 5.881, -4.852], [0.0, 1.96, -4.852], [5.881, 1.96, -3.465], [5.881, 5.881, -3.465], [1.96, 1.96, -3.465], [1.96, 5.881, -3.465], [5.881, 3.921, -2.079], [5.881, 0.0, -2.079], [1.96, 3.921, -2.079], [1.96, 0.0, -2.079], [0.0, 0.0, -0.693], [0.0, 3.921, -0.693], [3.921, 0.0, -0.693], [3.921, 3.921, -0.693], [0.0, 1.96, 0.693], [0.0, 5.881, 0.693], [3.921, 1.96, 0.693], [3.921, 5.881, 0.693], [1.96, 5.881, 2.079], [1.96, 1.96, 2.079], [5.881, 5.881, 2.079], [5.881, 1.96, 2.079], [1.96, 0.0, 3.465], [1.96, 3.921, 3.465], [5.881, 0.0, 3.465], [5.881, 3.921, 3.465], [3.921, 3.921, 4.852], [3.921, 0.0, 4.852], [7.841, 3.921, 4.852], [7.841, 0.0, 4.852], [3.921, 5.88, 6.242], [3.92, 1.959, 6.246], [7.842, 5.88, 6.255], [7.841, 1.959, 6.24], [1.97, 5.875, 7.645], [5.881, 1.953, 7.638], [1.958, 1.954, 7.638], [5.871, 5.875, 7.646], [5.899, 3.916, 9.014], [1.941, 3.918, 9.014], [1.942, 7.828, 9.016], [5.898, 7.827, 9.016], [3.918, 3.677, 10.407], [3.918, 0.237, 10.409], [7.839, 7.834, 10.483], [7.84, 3.928, 10.484], [7.836, 5.881, 11.985], [7.835, 1.96, 12.013], [3.916, 1.958, 12.035], [5.884, 3.857, 12.182], [5.885, 0.053, 12.185], [1.952, 3.855, 12.186], [1.951, 0.054, 12.185], [3.919, 5.876, 12.355], [5.882, 5.876, 13.859], [1.954, 5.877, 13.858], [7.835, 3.927, 13.928], [7.836, 7.831, 13.928], [1.948, 1.955, 13.957], [5.887, 1.957, 13.956], [3.916, 0.016, 13.966], [3.917, 3.898, 13.971], [1.944, 3.923, 15.899], [1.95, 7.836, 15.905], [5.887, 3.922, 15.906], [5.88, 7.837, 15.9], [3.916, 5.878, 15.834], [3.916, 1.954, 15.867], [7.834, 5.879, 15.841], [7.834, 1.955, 15.867], [1.956, 5.875, 17.755], [1.958, 1.963, 17.769], [5.877, 5.88, 17.761], [5.875, 1.958, 17.776], [3.913, 3.922, 17.762], [3.919, -0.003, 17.767], [7.84, 3.92, 17.773], [7.834, -0.001, 17.769], [1.966, 3.92, 19.648], [1.939, 7.84, 19.619], [5.862, 3.92, 19.622], [5.892, 7.84, 19.636], [3.909, 5.874, 19.684], [3.909, 1.96, 19.687], [7.842, 5.872, 19.69], [7.842, 1.963, 19.692]]}, "structure_relaxed_in_r2scan": {"lattice_angstrom": [[7.841, 0.0, 0.0], [0.0, 7.841, 0.0], [-1.77, 1.955, 36.794]], "species": ["Ir", "Ir", "Ir", "Ir", "Ir", "Ir", "Ir", "Ir", "Ti", "Ti", "Ti", "Ti", "Ir", "Ir", "Ir", "Ir", "Si", "Si", "Si", "Si", "Ge", "Ir", "Ge", "Ge", "Ge", "Si", "Si", "Si", "Si", "Ge", "Ge", "Ge", "Ge", "Si", "Si", "Si", "Si", "Ge", "Ge", "Ge", "Ge", "Si", "Si", "Si", "Si", "Ge", "Ge", "Ge", "Ge", "Si", "Si", "Si", "Si", "Ge", "Ge", "Ge", "Ge", "Si", "Si", "Si", "Si", "Ge", "Ge", "Ge", "Ge", "Si", "Si", "Si", "Si", "Ge", "Ge", "Ge", "Ge", "Si", "Si", "Si", "Si", "Ge", "Ge", "Ge", "Ge", "Si", "Si", "Si", "Si", "Ir", "Ir", "Ir", "Ti", "Ti", "Ti", "Ti", "Si", "Ir", "Ir", "Ir", "Ir", "Ir", "Ir", "Ir", "Ir", "Ti", "Ti", "Ti", "Ti", "Ir", "Ir", "Ir", "Ir", "Ir", "Ir", "Ir", "Ir", "Ir", "Ir", "Ir", "Ir", "Ti", "Ti", "Ti", "Ti", "Ir", "Ir", "Ir", "Ir"], "cartesian_positions_angstrom": [[5.657, 5.885, -15.28], [7.666, 3.9, -15.26], [7.663, 0.027, -15.253], [1.791, 5.881, -15.25], [5.676, 1.963, -15.203], [3.709, 3.922, -15.238], [3.71, 7.843, -15.231], [1.776, 1.963, -15.16], [7.606, 5.883, -13.704], [7.654, 1.963, -13.525], [3.726, 1.963, -13.502], [3.785, 5.883, -13.533], [5.675, 3.936, -13.342], [5.676, -0.013, -13.341], [1.765, 7.771, -13.188], [1.765, 3.993, -13.19], [7.512, 3.85, -11.782], [7.514, 0.077, -11.782], [3.814, 0.013, -11.77], [3.815, 3.912, -11.77], [1.302, 5.884, -11.484], [6.481, 5.884, -11.324], [4.11, 5.884, -10.327], [3.882, 1.962, -10.352], [7.76, 1.963, -10.345], [2.06, 5.883, -9.13], [6.173, 5.882, -9.026], [1.905, 1.962, -9.032], [5.836, 1.962, -8.956], [1.935, 3.934, -7.679], [1.935, 7.831, -7.679], [5.888, 3.951, -7.622], [5.889, 7.813, -7.622], [3.907, 3.939, -6.26], [3.908, -0.018, -6.261], [-0.001, 3.923, -6.238], [-0.001, -0.002, -6.238], [3.921, 5.881, -4.852], [3.921, 1.96, -4.852], [0.0, 5.881, -4.852], [0.0, 1.96, -4.852], [5.881, 1.96, -3.465], [5.881, 5.881, -3.465], [1.96, 1.96, -3.465], [1.96, 5.881, -3.465], [5.881, 3.921, -2.079], [5.881, 0.0, -2.079], [1.96, 3.921, -2.079], [1.96, 0.0, -2.079], [0.0, 0.0, -0.693], [0.0, 3.921, -0.693], [3.921, 0.0, -0.693], [3.921, 3.921, -0.693], [0.0, 1.96, 0.693], [0.0, 5.881, 0.693], [3.921, 1.96, 0.693], [3.921, 5.881, 0.693], [1.96, 5.881, 2.079], [1.96, 1.96, 2.079], [5.881, 5.881, 2.079], [5.881, 1.96, 2.079], [1.96, 0.0, 3.465], [1.96, 3.921, 3.465], [5.881, 0.0, 3.465], [5.881, 3.921, 3.465], [3.921, 3.921, 4.852], [3.921, 0.0, 4.852], [7.841, 3.921, 4.852], [7.841, 0.0, 4.852], [3.919, 5.88, 6.244], [3.92, 1.96, 6.258], [7.84, 5.88, 6.262], [7.84, 1.96, 6.243], [1.972, 5.88, 7.652], [5.888, 1.959, 7.652], [1.951, 1.959, 7.652], [5.865, 5.88, 7.651], [5.9, 3.925, 9.037], [1.935, 3.925, 9.037], [1.934, 7.834, 9.036], [5.9, 7.834, 9.036], [3.918, 3.603, 10.383], [3.917, 0.312, 10.385], [7.837, 7.823, 10.494], [7.838, 3.935, 10.495], [7.837, 5.877, 11.99], [7.838, 1.96, 11.988], [3.916, 1.959, 12.051], [5.868, 3.904, 12.176], [5.87, 0.012, 12.179], [1.966, 3.905, 12.178], [1.963, 0.01, 12.177], [3.916, 5.878, 12.378], [5.869, 5.879, 13.884], [1.962, 5.879, 13.884], [7.837, 3.922, 13.922], [7.837, 7.836, 13.921], [1.934, 1.957, 13.879], [5.899, 1.958, 13.88], [3.916, 0.015, 13.97], [3.918, 3.902, 13.972], [1.937, 3.907, 15.88], [1.943, 7.851, 15.882], [5.895, 3.907, 15.883], [5.889, 7.85, 15.881], [3.918, 5.881, 15.822], [3.918, 1.956, 15.846], [7.834, 5.883, 15.843], [7.835, 1.956, 15.848], [1.957, 5.873, 17.738], [1.954, 1.962, 17.748], [5.874, 5.877, 17.742], [5.876, 1.957, 17.752], [3.913, 3.921, 17.725], [3.914, -0.005, 17.731], [7.838, 3.917, 17.738], [7.837, -0.002, 17.741], [1.963, 3.922, 19.616], [1.945, 7.838, 19.596], [5.866, 3.922, 19.604], [5.886, 7.837, 19.602], [3.912, 5.869, 19.635], [3.913, 1.965, 19.633], [7.84, 5.874, 19.64], [7.84, 1.967, 19.651]]}}, {"contact_face": "(110)", "contact_strains_percent": [1.8, -4.0], "area_angstrom2": 61.5, "formula": "Ge36Ir46Si40Ti15", "electron_barrier_eV": 0.91, "hole_barrier_eV": 0.12, "interface_energy_J_per_m2": 0.24, "rough_electron_barriers_at_the_semiconductors_upper_and_lower_faces_from_the_field_in_its_middle_eV": [0.85, 0.97], "k_mesh": [6, 2, 1], "largest_force_eV_per_angstrom": 0.101, "relaxation_settled": true, "thickest_mixed_layer_angstrom": 2.7, "contact_atoms": 61, "contact_atoms_over_3.6_angstrom_from_the_semiconductors": 32, "structure_from_the_learned_potential": {"lattice_angstrom": [[3.921, 3.921, 0.0], [-7.841, 7.841, 0.0], [4.962, -1.938, 39.496]], "species": ["Ti", "Ti", "Ir", "Ti", "Ir", "Ir", "Ir", "Ir", "Ir", "Ir", "Ir", "Ir", "Si", "Ti", "Ti", "Ti", "Ir", "Ir", "Si", "Si", "Si", "Ge", "Ir", "Ir", "Ge", "Ge", "Ge", "Si", "Si", "Si", "Si", "Ge", "Ge", "Ge", "Ge", "Si", "Si", "Si", "Si", "Ge", "Ge", "Ge", "Ge", "Si", "Si", "Si", "Si", "Ge", "Ge", "Ge", "Ge", "Si", "Si", "Si", "Si", "Ge", "Ge", "Ge", "Ge", "Si", "Si", "Si", "Si", "Ge", "Ge", "Ge", "Ge", "Si", "Si", "Si", "Si", "Ge", "Ge", "Ge", "Ge", "Si", "Si", "Si", "Si", "Ge", "Ge", "Ge", "Ge", "Si", "Si", "Si", "Si", "Ge", "Ir", "Ir", "Ge", "Ge", "Ge", "Si", "Si", "Ir", "Ir", "Ir", "Ir", "Si", "Si", "Ir", "Ir", "Ir", "Ti", "Ti", "Ti", "Ir", "Ir", "Ir", "Ir", "Ir", "Ir", "Ti", "Ti", "Ti", "Ir", "Ir", "Ir", "Ir", "Ir", "Ir", "Ir", "Ir", "Ir", "Ti", "Ti", "Ti", "Ir", "Ir", "Ir", "Ir", "Ir", "Ir", "Ir", "Ir", "Ir"], "cartesian_positions_angstrom": [[-6.295, 7.695, -16.056], [-1.078, 2.499, -15.881], [-4.318, 9.666, -15.898], [-3.663, 5.095, -15.844], [0.886, 4.46, -15.762], [-1.714, 7.05, -15.764], [1.223, 2.14, -14.469], [3.201, 4.117, -14.457], [-2.044, 9.372, -14.455], [-4.023, 7.43, -14.4], [0.548, 6.7, -14.371], [-1.431, 4.716, -14.346], [-6.307, 7.83, -13.372], [-4.34, 9.762, -13.32], [-1.741, 6.98, -13.199], [0.876, 4.313, -13.098], [-1.018, 2.378, -12.886], [-3.751, 5.161, -12.744], [-3.028, 3.107, -12.022], [-2.001, 9.667, -12.05], [-4.296, 7.553, -11.883], [3.405, 4.057, -11.627], [1.405, 1.827, -11.604], [-3.855, 9.572, -10.697], [-0.395, 3.114, -10.574], [-3.799, 5.734, -10.27], [0.021, 5.603, -10.243], [-5.753, 9.752, -9.245], [-2.077, 9.755, -9.139], [-1.915, 2.048, -8.949], [-1.893, 5.921, -8.883], [-5.911, 7.836, -7.74], [2.023, 3.864, -7.728], [-1.97, 7.916, -7.586], [-1.98, 3.946, -7.514], [3.935, 3.906, -6.276], [0.064, 3.922, -6.26], [-3.946, 3.934, -6.193], [-3.977, 7.842, -6.272], [0.0, 1.96, -4.852], [0.0, 5.881, -4.852], [-3.921, 5.881, -4.852], [-3.921, 9.802, -4.852], [-1.96, 9.802, -3.465], [1.96, 1.96, -3.465], [-1.96, 1.96, -3.465], [-1.96, 5.881, -3.465], [-5.881, 7.841, -2.079], [1.96, 3.921, -2.079], [-1.96, 3.921, -2.079], [-1.96, 7.841, -2.079], [-3.921, 3.921, -0.693], [-3.921, 7.841, -0.693], [3.921, 3.921, -0.693], [0.0, 3.921, -0.693], [-3.921, 5.881, 0.693], [-3.921, 9.802, 0.693], [0.0, 1.96, 0.693], [0.0, 5.881, 0.693], [-1.96, 1.96, 2.079], [-1.96, 5.881, 2.079], [-5.881, 5.881, 2.079], [1.96, 1.96, 2.079], [-1.96, 3.921, 3.465], [-1.96, 7.841, 3.465], [-5.881, 7.841, 3.465], [1.96, 3.921, 3.465], [3.921, 3.921, 4.852], [0.0, 3.921, 4.852], [0.0, 7.841, 4.852], [-3.921, 7.841, 4.852], [-0.02, 1.949, 6.186], [-0.03, 5.89, 6.262], [-3.934, 5.893, 6.248], [-3.857, 9.787, 6.285], [-5.911, 9.757, 7.542], [-1.943, 1.943, 7.6], [-2.019, 5.995, 7.668], [-5.805, 5.856, 7.778], [-1.982, 3.959, 8.89], [1.93, 3.84, 8.91], [-5.914, 7.916, 9.074], [-1.996, 7.85, 9.272], [-0.043, 3.93, 10.259], [0.142, 7.323, 10.339], [-4.025, 11.146, 10.317], [-4.083, 8.735, 10.499], [-0.681, 2.028, 11.658], [-6.445, 8.415, 11.766], [0.727, 5.451, 11.835], [-3.393, 4.11, 12.531], [1.832, 3.157, 12.575], [-5.834, 6.233, 12.658], [-3.951, 8.306, 12.827], [-1.331, 5.79, 12.958], [-1.391, 3.162, 13.872], [-3.593, 6.166, 13.883], [-1.617, 8.045, 13.886], [-3.899, 10.971, 14.004], [-6.195, 8.814, 14.206], [0.884, 5.307, 14.281], [1.282, 3.134, 15.115], [-4.02, 8.444, 15.232], [-1.271, 5.744, 15.307], [-3.333, 3.868, 15.497], [-0.675, 1.212, 15.537], [-5.834, 6.364, 15.533], [-4.286, 10.667, 16.722], [-3.588, 6.142, 16.717], [-1.681, 8.021, 16.713], [-0.975, 3.497, 16.717], [0.961, 5.425, 16.797], [-6.219, 8.729, 16.799], [1.291, 3.156, 18.146], [-1.332, 5.762, 18.169], [-3.943, 8.403, 18.158], [-0.672, 1.197, 18.151], [-3.291, 3.824, 18.108], [-5.907, 6.41, 18.122], [-6.226, 8.701, 19.527], [-0.996, 3.489, 19.491], [-3.621, 6.109, 19.503], [-4.266, 10.666, 19.512], [0.961, 5.453, 19.525], [-1.659, 8.056, 19.5], [-0.668, 1.187, 20.877], [-3.289, 3.818, 20.878], [-5.92, 6.434, 20.898], [1.293, 3.15, 20.892], [-1.335, 5.768, 20.885], [-3.949, 8.393, 20.901], [-4.272, 10.683, 22.31], [0.979, 5.425, 22.279], [-1.669, 8.077, 22.269], [-6.24, 8.714, 22.298], [-0.985, 3.448, 22.255], [-3.647, 6.114, 22.277]]}, "structure_relaxed_in_r2scan": {"lattice_angstrom": [[3.921, 3.921, 0.0], [-7.841, 7.841, 0.0], [4.953, -1.903, 39.468]], "species": ["Ti", "Ti", "Ir", "Ti", "Ir", "Ir", "Ir", "Ir", "Ir", "Ir", "Ir", "Ir", "Si", "Ti", "Ti", "Ti", "Ir", "Ir", "Si", "Si", "Si", "Ge", "Ir", "Ir", "Ge", "Ge", "Ge", "Si", "Si", "Si", "Si", "Ge", "Ge", "Ge", "Ge", "Si", "Si", "Si", "Si", "Ge", "Ge", "Ge", "Ge", "Si", "Si", "Si", "Si", "Ge", "Ge", "Ge", "Ge", "Si", "Si", "Si", "Si", "Ge", "Ge", "Ge", "Ge", "Si", "Si", "Si", "Si", "Ge", "Ge", "Ge", "Ge", "Si", "Si", "Si", "Si", "Ge", "Ge", "Ge", "Ge", "Si", "Si", "Si", "Si", "Ge", "Ge", "Ge", "Ge", "Si", "Si", "Si", "Si", "Ge", "Ir", "Ir", "Ge", "Ge", "Ge", "Si", "Si", "Ir", "Ir", "Ir", "Ir", "Si", "Si", "Ir", "Ir", "Ir", "Ti", "Ti", "Ti", "Ir", "Ir", "Ir", "Ir", "Ir", "Ir", "Ti", "Ti", "Ti", "Ir", "Ir", "Ir", "Ir", "Ir", "Ir", "Ir", "Ir", "Ir", "Ti", "Ti", "Ti", "Ir", "Ir", "Ir", "Ir", "Ir", "Ir", "Ir", "Ir", "Ir"], "cartesian_positions_angstrom": [[-6.285, 7.662, -16.03], [-1.066, 2.449, -15.862], [-4.313, 9.635, -15.88], [-3.669, 5.066, -15.846], [0.887, 4.424, -15.765], [-1.709, 7.01, -15.781], [1.216, 2.11, -14.442], [3.201, 4.07, -14.415], [-2.037, 9.337, -14.467], [-4.018, 7.387, -14.408], [0.557, 6.684, -14.363], [-1.425, 4.698, -14.338], [-6.277, 7.779, -13.351], [-4.33, 9.706, -13.319], [-1.735, 6.958, -13.206], [0.861, 4.308, -13.101], [-1.019, 2.353, -12.883], [-3.747, 5.128, -12.738], [-3.034, 3.071, -12.008], [-2.007, 9.602, -12.047], [-4.294, 7.513, -11.882], [3.383, 4.023, -11.664], [1.389, 1.816, -11.609], [-3.875, 9.523, -10.683], [-0.398, 3.084, -10.555], [-3.838, 5.81, -10.21], [0.01, 5.575, -10.234], [-5.712, 9.753, -9.213], [-2.12, 9.758, -9.111], [-1.933, 2.06, -8.928], [-1.9, 5.923, -8.876], [-5.911, 7.838, -7.728], [2.026, 3.861, -7.718], [-1.97, 7.916, -7.579], [-2.002, 3.959, -7.5], [3.938, 3.906, -6.258], [0.052, 3.926, -6.26], [-3.963, 3.935, -6.179], [-3.974, 7.843, -6.262], [0.0, 1.96, -4.852], [0.0, 5.881, -4.852], [-3.921, 5.881, -4.852], [-3.921, 9.802, -4.852], [-1.96, 9.802, -3.465], [1.96, 1.96, -3.465], [-1.96, 1.96, -3.465], [-1.96, 5.881, -3.465], [-5.881, 7.841, -2.079], [1.96, 3.921, -2.079], [-1.96, 3.921, -2.079], [-1.96, 7.841, -2.079], [-3.921, 3.921, -0.693], [-3.921, 7.841, -0.693], [3.921, 3.921, -0.693], [0.0, 3.921, -0.693], [-3.921, 5.881, 0.693], [-3.921, 9.802, 0.693], [0.0, 1.96, 0.693], [0.0, 5.881, 0.693], [-1.96, 1.96, 2.079], [-1.96, 5.881, 2.079], [-5.881, 5.881, 2.079], [1.96, 1.96, 2.079], [-1.96, 3.921, 3.465], [-1.96, 7.841, 3.465], [-5.881, 7.841, 3.465], [1.96, 3.921, 3.465], [3.921, 3.921, 4.852], [0.0, 3.921, 4.852], [0.0, 7.841, 4.852], [-3.921, 7.841, 4.852], [-0.002, 1.952, 6.186], [-0.014, 5.89, 6.262], [-3.931, 5.895, 6.231], [-3.852, 9.789, 6.283], [-5.894, 9.775, 7.543], [-1.926, 1.948, 7.587], [-2.014, 5.968, 7.636], [-5.793, 5.859, 7.751], [-1.975, 3.954, 8.884], [1.967, 3.859, 8.919], [-5.874, 7.927, 9.074], [-1.967, 7.835, 9.226], [-0.03, 3.923, 10.233], [0.152, 7.331, 10.34], [-3.959, 11.116, 10.284], [-3.982, 8.71, 10.458], [-0.698, 2.02, 11.611], [-6.474, 8.445, 11.822], [0.727, 5.443, 11.837], [-3.429, 4.118, 12.532], [1.762, 3.137, 12.582], [-5.824, 6.24, 12.664], [-3.996, 8.323, 12.799], [-1.337, 5.836, 12.946], [-1.394, 3.163, 13.84], [-3.591, 6.172, 13.866], [-1.64, 8.044, 13.859], [-3.921, 10.969, 13.979], [-6.206, 8.812, 14.223], [0.878, 5.307, 14.277], [1.277, 3.142, 15.128], [-4.04, 8.432, 15.23], [-1.278, 5.735, 15.3], [-3.368, 3.866, 15.466], [-0.681, 1.218, 15.524], [-5.843, 6.377, 15.518], [-4.291, 10.667, 16.686], [-3.603, 6.116, 16.707], [-1.682, 8.045, 16.712], [-0.995, 3.495, 16.683], [0.955, 5.406, 16.795], [-6.23, 8.749, 16.809], [1.283, 3.159, 18.141], [-1.339, 5.767, 18.15], [-3.945, 8.392, 18.142], [-0.675, 1.197, 18.144], [-3.298, 3.811, 18.117], [-5.912, 6.426, 18.122], [-6.227, 8.701, 19.527], [-1.001, 3.488, 19.477], [-3.627, 6.107, 19.484], [-4.282, 10.666, 19.507], [0.949, 5.451, 19.515], [-1.664, 8.056, 19.481], [-0.672, 1.182, 20.867], [-3.298, 3.813, 20.866], [-5.921, 6.43, 20.873], [1.286, 3.152, 20.882], [-1.35, 5.766, 20.87], [-3.944, 8.387, 20.881], [-4.27, 10.661, 22.29], [0.967, 5.432, 22.247], [-1.672, 8.073, 22.248], [-6.236, 8.719, 22.276], [-0.992, 3.462, 22.224], [-3.646, 6.119, 22.262]]}}, {"contact_face": "(100)", "contact_strains_percent": [1.8, 1.8], "area_angstrom2": 76.9, "formula": "Ge39Ir54Si43Ti16", "electron_barrier_eV": 0.84, "hole_barrier_eV": 0.2, "interface_energy_J_per_m2": 0.37, "depth_of_the_deepest_atom_whose_bonding_differs_from_the_bulks_angstrom": 5.5, "k_mesh": [4, 4, 1], "largest_force_eV_per_angstrom": 0.088, "relaxation_settled": true, "thickest_mixed_layer_angstrom": 3.3, "contact_atoms": 70, "contact_atoms_over_3.6_angstrom_from_the_semiconductors": 29, "structure_from_the_learned_potential": {"lattice_angstrom": [[3.921, 7.841, 0.0], [-7.841, 3.921, 0.0], [0.607, 1.659, 34.867]], "species": ["Ti", "Ti", "Ti", "Ir", "Ti", "Ir", "Ir", "Ti", "Ir", "Ir", "Si", "Si", "Ir", "Ir", "Ir", "Si", "Ir", "Ir", "Ir", "Si", "Ir", "Si", "Ir", "Ti", "Ge", "Ge", "Ge", "Ge", "Ge", "Ir", "Ir", "Si", "Si", "Si", "Si", "Si", "Ge", "Ge", "Ge", "Ge", "Ge", "Si", "Si", "Si", "Si", "Si", "Ge", "Ge", "Ge", "Ge", "Ge", "Si", "Si", "Si", "Si", "Si", "Ge", "Ge", "Ge", "Ge", "Ge", "Si", "Si", "Si", "Si", "Si", "Ge", "Ge", "Ge", "Ge", "Ge", "Si", "Si", "Si", "Si", "Si", "Ge", "Ge", "Ge", "Ge", "Ge", "Si", "Si", "Si", "Si", "Si", "Ge", "Ge", "Ge", "Ge", "Ge", "Si", "Si", "Si", "Ge", "Si", "Ir", "Si", "Ge", "Ge", "Ge", "Ir", "Ir", "Si", "Si", "Ir", "Ir", "Ir", "Ir", "Ir", "Si", "Ir", "Ir", "Ti", "Ir", "Ir", "Ti", "Ir", "Ti", "Ir", "Ti", "Ti", "Ir", "Ir", "Ir", "Ir", "Ir", "Ir", "Ir", "Ir", "Ir", "Ir", "Ti", "Ti", "Ti", "Ti", "Ti", "Ir", "Ir", "Ir", "Ir", "Ir", "Ir", "Ir", "Ir", "Ir", "Ir", "Ir", "Ir", "Ir", "Ir", "Ir"], "cartesian_positions_angstrom": [[0.471, 6.586, -14.973], [-1.86, 9.94, -15.011], [-5.157, 7.434, -14.942], [-2.334, 7.175, -14.852], [-0.2, 1.271, -14.922], [-5.416, 4.769, -14.812], [-0.001, 3.945, -14.829], [-2.717, 4.351, -14.793], [-4.66, 10.197, -14.763], [0.816, 9.264, -14.678], [-3.436, 8.699, -13.235], [-0.83, 8.104, -13.217], [-3.891, 6.043, -12.921], [-6.92, 3.443, -12.914], [-1.172, 5.583, -12.952], [2.276, 8.087, -13.066], [-4.224, 3.292, -12.882], [-6.642, 6.259, -12.834], [-1.537, 2.772, -12.836], [0.922, 4.63, -12.603], [2.639, 6.065, -11.956], [-5.402, 4.804, -11.456], [-1.75, 9.122, -11.235], [-2.706, 4.508, -11.12], [-3.198, 1.783, -11.161], [-3.809, 7.687, -11.0], [-0.21, 2.406, -10.681], [-1.101, 6.718, -10.727], [-3.33, 10.976, -10.429], [2.382, 8.153, -9.896], [1.758, 3.79, -10.167], [1.17, 6.122, -10.075], [-5.056, 5.661, -9.244], [-1.306, 9.697, -8.888], [-2.635, 5.919, -8.839], [-2.792, 2.042, -8.816], [2.017, 7.224, -7.621], [1.924, 4.506, -7.774], [-5.788, 3.916, -7.659], [-1.999, 3.948, -7.579], [-2.005, 7.855, -7.517], [0.047, 7.787, -6.267], [-3.928, 3.93, -6.172], [-4.019, 7.891, -6.265], [0.04, -0.029, -6.292], [0.043, 3.956, -6.307], [-3.921, 1.96, -4.852], [-3.921, 5.881, -4.852], [-3.921, 9.802, -4.852], [0.0, 1.96, -4.852], [0.0, 5.881, -4.852], [1.96, 5.881, -3.465], [-1.96, 1.96, -3.465], [-1.96, 5.881, -3.465], [-1.96, 9.802, -3.465], [-5.881, 5.881, -3.465], [1.96, 7.841, -2.079], [-1.96, 3.921, -2.079], [-1.96, 7.841, -2.079], [-5.881, 3.921, -2.079], [1.96, 3.921, -2.079], [-3.921, 7.841, -0.693], [0.0, 0.0, -0.693], [0.0, 3.921, -0.693], [0.0, 7.841, -0.693], [-3.921, 3.921, -0.693], [-3.921, 9.802, 0.693], [0.0, 1.96, 0.693], [0.0, 5.881, 0.693], [-3.921, 1.96, 0.693], [-3.921, 5.881, 0.693], [-1.96, 5.881, 2.079], [-1.96, 9.802, 2.079], [-5.881, 5.881, 2.079], [1.96, 5.881, 2.079], [-1.96, 1.96, 2.079], [-1.96, 7.841, 3.465], [-5.881, 3.921, 3.465], [1.96, 3.921, 3.465], [1.96, 7.841, 3.465], [-1.96, 3.921, 3.465], [0.0, 3.921, 4.852], [0.0, 7.841, 4.852], [-3.921, 3.921, 4.852], [-3.921, 7.841, 4.852], [0.0, 0.0, 4.852], [0.592, 5.902, 6.218], [-3.926, 1.966, 6.139], [-3.916, 5.922, 6.375], [-4.336, 9.776, 6.259], [0.014, 1.932, 6.221], [-2.104, 9.554, 7.308], [-1.977, 2.323, 7.535], [-5.928, 5.529, 7.767], [-1.939, 7.059, 7.66], [-2.07, 4.523, 8.605], [0.026, 5.991, 8.604], [-4.673, 9.252, 8.849], [1.111, 8.297, 8.804], [-5.089, 3.408, 8.926], [0.241, 3.149, 8.957], [-2.394, 8.781, 9.586], [-6.307, 5.238, 10.197], [-3.829, 7.072, 10.335], [-3.345, 10.908, 10.377], [1.834, 4.155, 10.473], [2.155, 6.827, 10.414], [-3.603, 4.733, 10.438], [-1.242, 1.754, 10.508], [0.005, 9.726, 10.531], [-0.53, 7.125, 10.725], [-0.937, 4.525, 10.716], [-1.702, 8.641, 12.319], [0.264, 2.861, 12.435], [-4.884, 6.372, 12.38], [3.817, 7.979, 12.392], [-5.188, 3.642, 12.422], [-2.505, 3.222, 12.4], [-4.458, 9.144, 12.484], [0.718, 5.677, 12.432], [-2.182, 5.922, 12.564], [1.125, 8.393, 12.559], [-1.301, 1.705, 14.345], [-3.706, 4.788, 14.311], [1.837, 4.043, 14.316], [-0.538, 7.179, 14.32], [-2.867, 10.295, 14.264], [-6.409, 5.194, 14.32], [-0.909, 4.432, 14.312], [-3.285, 7.564, 14.292], [2.256, 6.785, 14.336], [-0.167, 9.904, 14.299], [0.241, 2.867, 16.222], [-2.082, 5.999, 16.204], [-4.418, 9.133, 16.201], [1.028, 8.359, 16.225], [-5.248, 3.63, 16.236], [3.797, 7.967, 16.223], [-2.492, 3.243, 16.225], [-4.838, 6.368, 16.235], [0.635, 5.613, 16.228], [-1.719, 8.745, 16.232], [-1.304, 1.674, 18.154], [-3.626, 4.823, 18.144], [1.827, 4.041, 18.108], [-0.552, 7.172, 18.141], [-2.899, 10.323, 18.126], [-6.418, 5.215, 18.146], [-0.946, 4.41, 18.15], [-3.276, 7.574, 18.129], [2.226, 6.773, 18.132], [-0.108, 9.911, 18.145]]}, "structure_relaxed_in_r2scan": {"lattice_angstrom": [[3.921, 7.841, 0.0], [-7.841, 3.921, 0.0], [0.598, 1.664, 34.829]], "species": ["Ti", "Ti", "Ti", "Ir", "Ti", "Ir", "Ir", "Ti", "Ir", "Ir", "Si", "Si", "Ir", "Ir", "Ir", "Si", "Ir", "Ir", "Ir", "Si", "Ir", "Si", "Ir", "Ti", "Ge", "Ge", "Ge", "Ge", "Ge", "Ir", "Ir", "Si", "Si", "Si", "Si", "Si", "Ge", "Ge", "Ge", "Ge", "Ge", "Si", "Si", "Si", "Si", "Si", "Ge", "Ge", "Ge", "Ge", "Ge", "Si", "Si", "Si", "Si", "Si", "Ge", "Ge", "Ge", "Ge", "Ge", "Si", "Si", "Si", "Si", "Si", "Ge", "Ge", "Ge", "Ge", "Ge", "Si", "Si", "Si", "Si", "Si", "Ge", "Ge", "Ge", "Ge", "Ge", "Si", "Si", "Si", "Si", "Si", "Ge", "Ge", "Ge", "Ge", "Ge", "Si", "Si", "Si", "Ge", "Si", "Ir", "Si", "Ge", "Ge", "Ge", "Ir", "Ir", "Si", "Si", "Ir", "Ir", "Ir", "Ir", "Ir", "Si", "Ir", "Ir", "Ti", "Ir", "Ir", "Ti", "Ir", "Ti", "Ir", "Ti", "Ti", "Ir", "Ir", "Ir", "Ir", "Ir", "Ir", "Ir", "Ir", "Ir", "Ir", "Ti", "Ti", "Ti", "Ti", "Ti", "Ir", "Ir", "Ir", "Ir", "Ir", "Ir", "Ir", "Ir", "Ir", "Ir", "Ir", "Ir", "Ir", "Ir", "Ir"], "cartesian_positions_angstrom": [[0.478, 6.59, -14.959], [-1.855, 9.932, -14.966], [-5.136, 7.424, -14.931], [-2.312, 7.152, -14.855], [-0.204, 1.266, -14.909], [-5.438, 4.743, -14.783], [0.017, 3.933, -14.831], [-2.686, 4.372, -14.776], [-4.648, 10.163, -14.737], [0.806, 9.253, -14.664], [-3.429, 8.663, -13.235], [-0.826, 8.064, -13.2], [-3.873, 6.04, -12.903], [-6.928, 3.461, -12.871], [-1.144, 5.588, -12.911], [2.274, 8.08, -13.049], [-4.202, 3.296, -12.893], [-6.625, 6.259, -12.813], [-1.519, 2.8, -12.843], [0.944, 4.628, -12.656], [2.643, 6.058, -11.914], [-5.382, 4.8, -11.446], [-1.755, 9.1, -11.251], [-2.7, 4.448, -11.09], [-3.183, 1.792, -11.161], [-3.827, 7.7, -11.003], [-0.22, 2.438, -10.668], [-1.146, 6.709, -10.687], [-3.306, 10.957, -10.389], [2.388, 8.136, -9.9], [1.768, 3.812, -10.146], [1.132, 6.132, -10.035], [-5.067, 5.671, -9.234], [-1.31, 9.683, -8.896], [-2.65, 5.931, -8.808], [-2.797, 2.032, -8.823], [2.019, 7.236, -7.609], [1.926, 4.531, -7.743], [-5.79, 3.913, -7.659], [-2.006, 3.937, -7.602], [-2.007, 7.861, -7.504], [0.048, 7.785, -6.256], [-3.925, 3.932, -6.173], [-4.015, 7.89, -6.251], [0.046, -0.024, -6.278], [0.037, 3.951, -6.305], [-3.921, 1.96, -4.852], [-3.921, 5.881, -4.852], [-3.921, 9.802, -4.852], [0.0, 1.96, -4.852], [0.0, 5.881, -4.852], [1.96, 5.881, -3.465], [-1.96, 1.96, -3.465], [-1.96, 5.881, -3.465], [-1.96, 9.802, -3.465], [-5.881, 5.881, -3.465], [1.96, 7.841, -2.079], [-1.96, 3.921, -2.079], [-1.96, 7.841, -2.079], [-5.881, 3.921, -2.079], [1.96, 3.921, -2.079], [-3.921, 7.841, -0.693], [0.0, 0.0, -0.693], [0.0, 3.921, -0.693], [0.0, 7.841, -0.693], [-3.921, 3.921, -0.693], [-3.921, 9.802, 0.693], [0.0, 1.96, 0.693], [0.0, 5.881, 0.693], [-3.921, 1.96, 0.693], [-3.921, 5.881, 0.693], [-1.96, 5.881, 2.079], [-1.96, 9.802, 2.079], [-5.881, 5.881, 2.079], [1.96, 5.881, 2.079], [-1.96, 1.96, 2.079], [-1.96, 7.841, 3.465], [-5.881, 3.921, 3.465], [1.96, 3.921, 3.465], [1.96, 7.841, 3.465], [-1.96, 3.921, 3.465], [0.0, 3.921, 4.852], [0.0, 7.841, 4.852], [-3.921, 3.921, 4.852], [-3.921, 7.841, 4.852], [0.0, 0.0, 4.852], [0.623, 5.903, 6.218], [-3.95, 1.964, 6.135], [-3.929, 5.917, 6.379], [-4.381, 9.784, 6.264], [0.027, 1.934, 6.231], [-2.113, 9.591, 7.289], [-1.973, 2.355, 7.514], [-5.927, 5.401, 7.751], [-1.928, 7.062, 7.556], [-2.048, 4.54, 8.627], [-0.026, 6.009, 8.626], [-4.668, 9.247, 8.859], [1.138, 8.315, 8.805], [-5.053, 3.374, 8.95], [0.246, 3.108, 8.983], [-2.39, 8.811, 9.569], [-6.294, 5.224, 10.19], [-3.834, 7.105, 10.342], [-3.346, 10.913, 10.396], [1.838, 4.169, 10.457], [2.158, 6.832, 10.422], [-3.586, 4.766, 10.434], [-1.223, 1.767, 10.518], [0.02, 9.697, 10.545], [-0.506, 7.148, 10.751], [-0.922, 4.533, 10.744], [-1.706, 8.641, 12.334], [0.277, 2.855, 12.442], [-4.874, 6.357, 12.373], [3.787, 7.982, 12.4], [-5.18, 3.638, 12.437], [-2.512, 3.223, 12.402], [-4.446, 9.132, 12.512], [0.728, 5.674, 12.44], [-2.168, 5.95, 12.567], [1.123, 8.386, 12.58], [-1.304, 1.71, 14.346], [-3.7, 4.79, 14.293], [1.845, 4.029, 14.303], [-0.524, 7.173, 14.321], [-2.869, 10.295, 14.274], [-6.411, 5.195, 14.313], [-0.906, 4.426, 14.3], [-3.29, 7.568, 14.292], [2.252, 6.786, 14.325], [-0.16, 9.892, 14.3], [0.249, 2.866, 16.227], [-2.085, 5.989, 16.196], [-4.424, 9.135, 16.202], [1.03, 8.352, 16.232], [-5.231, 3.633, 16.224], [3.805, 7.972, 16.21], [-2.481, 3.247, 16.218], [-4.842, 6.367, 16.227], [0.643, 5.597, 16.211], [-1.725, 8.734, 16.218], [-1.298, 1.672, 18.122], [-3.641, 4.816, 18.126], [1.827, 4.042, 18.096], [-0.539, 7.165, 18.112], [-2.886, 10.316, 18.107], [-6.405, 5.198, 18.134], [-0.953, 4.417, 18.128], [-3.282, 7.568, 18.102], [2.226, 6.781, 18.129], [-0.106, 9.914, 18.135]]}}], "notes_on_the_results": {"notes": ["at hole barriers under 0.13 eV the Fermi level is inside r²SCAN's own valence band, whose holes may hold the barrier up", "in 2 of its 3 cells the two crystals have mixed, so the interface isn't abrupt: the barrier there is that of the mixed layer found, and not of the contact's own crystal and face, and the interface energy includes the heat of that reaction, as far as this thin cell and short search let it go", "the search could add or remove atoms at the chemical potentials given, as if from a reservoir, and the interface energy includes what that gained; had the two crystals been their only source, with pure elements left over, the same cells would give 0.58 J/m², or less if those elements reacted in turn"]}, "run_times": ["structure search with the learned potential PET-MAD, 3 runs (125 to 152 atoms): 678 to 797 s each on 16 vCPUs (AMD EPYC, Intel Xeon).", "r²SCAN relaxation in our DFT code, 3 runs (125 to 152 atoms): 85 to 195 s each on 16 vCPUs (AMD EPYC).", "r²SCAN single point in our DFT code (125 atoms): 543 s on 16 vCPUs (AMD EPYC).", "r²SCAN single point in our DFT code, 2 runs (137 to 152 atoms): 205 to 372 s each on 16 vCPUs (AMD EPYC)."]}